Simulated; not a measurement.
{"material": "PdH on 4H-SiC(000-1)", "family": "contacts to silicon carbide", "design": {"semiconductor": "4H-SiC", "face": "(000-1)", "contact": "PdH"}, "name": "PdH on 4H-SiC(000-1)", "semiconductor": "4H-SiC", "semiconductor_face": "(000-1)", "contact": "PdH", "contact_structure": "relaxed from COD 1539199", "contact_space_group": "Fm-3m", "spin": "none, so any magnetic order is left out", "terminating_element": null, "segregated_element": null, "method": "Periodic cells of alternating semiconductor and contact, each with two interfaces and its own orientation of the contact, which takes the strain. The learned potential PET-MAD chose each cell's endings and arrangement. Our DFT code then relaxed all but the semiconductor's middle in r²SCAN (PAW, 480 eV). A barrier joins r²SCAN's Fermi level to the bulk's HSE06 band edges through the electrostatic potential in that middle, with spin–orbit coupling in the valence edge. It is the named face's, and the interface energy is the mean of that face's and the opposite one's. The interface energy is against the bulk semiconductor and the strained contact, whose strain energy is the learned potential's, at the chemical potentials given, which are in the middle of any range that is left free, and against the pure element for any added atoms. That with no reservoir has each cell at the potentials that favour it least, of those that the two crystals allow. A relaxation has settled once its forces are under 0.12 eV/Å and the next step promises under 0.03 eV, or once they are under 0.35 eV/Å and two steps have gained under 0.03 eV.", "check_against_measurements": {"summary": "This method failed its comparison with measurements on such contacts. Against 8 published barriers of cleanly laid or reacted contacts on bare 6H-SiC, it was 0.39 eV off (root mean square), and 0.18 eV too high on average. Seven more, on oxygen-covered 3C-SiC, were 0.71 eV too low. Over all 15, the difference between two contacts was 0.51 eV off, which is worse than the 0.41 eV of predicting none, and had the right sign in only 12 of 23 pairs that differ by 0.2 eV or more. Most compounds, and interface energies, are unchecked. The calculated gaps are 0.11 to 0.14 eV under the measured ones in Hara's thesis (Kyoto University). So these values are this method's, and aren't known to be a real contact's.", "properties": {}}, "notes": ["on this polar face the barrier is rough, as the potential's slope in the semiconductor's middle is followed in a straight line to the face", "every interface is clean and at 0 K; the search lets the outer 3 to 4 Å of each crystal mix, which for a reactive metal can take up most or all of the contact, as that may be only 11 Å thick", "the search is short and can miss the lowest arrangement, and the barriers have no image lowering or band bending", "the k-mesh is shifted to leave out the zone's centre, so states at a band's very edge aren't sampled; a negative barrier means that the Fermi level lies in the band, and its size is rough", "VASP supplied the band edges' small steps from the k-mesh to the true extrema, and the spin–orbit shift", "the search could add or remove outer atoms, so the element that meets the contact needn't be the one that usually ends this face"], "electron_barrier_eV": 0.8, "hole_barrier_eV": 2.34, "hse06_band_gap_eV": 3.14, "interface_energy_J_per_m2": 0.27, "interface_energy_with_no_reservoir_J_per_m2": 0.67, "values_are": "means over the cells", "cells_without_a_result": 0, "barrier_standard_error_eV": 0.16, "barrier_standard_error_is": "from the 0.27 eV by which such a contact's cells usually scatter", "chemical_potentials_against_the_elements_eV": {"Si": -0.36, "C": -0.36, "Pd": -0.07, "H": -0.07}, "cells": [{"contact_face": "(111)", "contact_strains_percent": [6.1, 6.1], "area_angstrom2": 57.4, "formula": "C56H36Pd42Si64", "electron_barrier_eV": 0.69, "hole_barrier_eV": 2.44, "interface_energy_J_per_m2": 0.01, "rough_electron_barrier_at_the_opposite_face_eV": 1.65, "k_mesh": [4, 4, 1], "largest_force_eV_per_angstrom": 0.073, "relaxation_settled": true, "thickest_mixed_layer_angstrom": 1.0, "contact_atoms": 78, "contact_atoms_over_3.6_angstrom_from_the_semiconductors": 48, "structure_from_the_learned_potential": {"lattice_angstrom": [[6.152, 5.327, 0.0], [-7.689, 2.664, 0.0], [1.768, 0.427, 35.884]], "species": ["Pd", "Pd", "Pd", "Pd", "Pd", "Pd", "Pd", "H", "H", "H", "H", "Si", "Pd", "Pd", "H", "Pd", "Pd", "Pd", "Pd", "Pd", "H", "H", "H", "Si", "Si", "Si", "Si", "Si", "Si", "Si", "C", "C", "C", "C", "C", "C", "C", "Si", "Si", "Si", "Si", "Si", "Si", "Si", "C", "C", "C", "C", "C", "C", "C", "Si", "Si", "Si", "Si", "Si", "Si", "Si", "C", "C", "C", "C", "C", "C", "C", "Si", "Si", "Si", "Si", "Si", "Si", "Si", "C", "C", "C", "C", "C", "C", "C", "Si", "Si", "Si", "Si", "Si", "Si", "Si", "C", "C", "C", "C", "C", "C", "C", "Si", "Si", "Si", "Si", "Si", "Si", "Si", "C", "C", "C", "C", "C", "C", "C", "Si", "Si", "Si", "Si", "Si", "Si", "Si", "C", "C", "C", "C", "C", "C", "C", "Si", "Si", "Si", "Si", "Si", "Si", "Si", "C", "C", "C", "C", "C", "C", "C", "Si", "Si", "Si", "Si", "Si", "Si", "Si", "Pd", "Pd", "Pd", "Pd", "Pd", "Pd", "Pd", "H", "H", "H", "H", "H", "H", "H", "Pd", "Pd", "Pd", "Pd", "Pd", "Pd", "Pd", "H", "H", "H", "H", "H", "H", "H", "Pd", "Pd", "Pd", "Pd", "Pd", "Pd", "Pd", "H", "H", "H", "H", "H", "H", "H", "Pd", "Pd", "Pd", "Pd", "Pd", "Pd", "Pd", "H", "H", "H", "H", "H", "H", "H"], "cartesian_positions_angstrom": [[3.285, 5.497, -15.37], [-2.082, 6.218, -15.192], [2.939, 2.315, -15.254], [-5.444, 1.831, -15.265], [0.438, 4.225, -15.214], [-0.126, 1.384, -15.203], [-2.563, 3.018, -15.204], [1.225, 2.581, -14.718], [-1.056, 7.706, -14.774], [1.575, 5.607, -14.73], [3.767, 3.857, -14.674], [-1.837, 1.359, -13.469], [-1.601, 7.824, -12.783], [-3.275, 5.347, -12.738], [-1.584, 5.832, -12.724], [-4.123, 2.578, -12.698], [1.317, 2.425, -12.72], [0.224, 5.691, -12.7], [2.904, 5.002, -12.684], [-1.3, 3.413, -12.626], [-5.867, 2.227, -12.593], [-4.722, 4.3, -12.563], [1.102, 4.145, -12.53], [-0.012, 0.001, -10.444], [1.524, 2.647, -10.403], [-3.087, 5.328, -10.402], [-1.529, 2.71, -10.401], [0.005, 5.35, -10.377], [-4.575, 2.649, -10.376], [3.069, 5.316, -10.398], [-6.142, 3.527, -9.791], [-1.543, 0.912, -9.815], [-1.549, 6.22, -9.773], [3.062, 3.539, -9.762], [0.012, 3.569, -9.748], [1.548, 6.214, -9.741], [-3.07, 3.563, -9.744], [-6.149, 3.545, -7.883], [-1.539, 0.897, -7.897], [-1.54, 6.22, -7.878], [3.072, 3.55, -7.87], [0.003, 3.558, -7.86], [1.541, 6.216, -7.854], [-3.073, 3.558, -7.857], [4.61, 4.448, -7.265], [0.001, 1.775, -7.264], [-0.001, 7.103, -7.251], [-4.617, 4.438, -7.251], [-3.072, 1.78, -7.249], [-1.536, 4.447, -7.245], [1.54, 4.441, -7.241], [0.0, 1.777, -5.36], [1.54, 4.442, -5.348], [-4.615, 4.442, -5.354], [4.614, 4.445, -5.361], [-3.072, 1.777, -5.351], [-1.537, 4.444, -5.351], [-0.001, 7.105, -5.354], [-6.153, 3.553, -4.723], [3.079, 3.554, -4.722], [-3.076, 3.554, -4.722], [-1.54, 6.22, -4.722], [-1.535, 0.889, -4.723], [0.0, 3.553, -4.723], [1.538, 6.218, -4.721], [-6.152, 3.552, -2.832], [3.076, 3.552, -2.832], [-3.076, 3.552, -2.832], [-1.538, 6.215, -2.832], [-1.538, 0.888, -2.832], [0.0, 3.552, -2.832], [1.538, 6.215, -2.832], [-4.614, 2.664, -2.209], [-3.076, 5.327, -2.209], [-1.538, 2.664, -2.209], [0.0, 5.327, -2.209], [0.0, 0.0, -2.209], [1.538, 2.664, -2.209], [3.076, 5.327, -2.209], [-4.614, 2.664, -0.315], [-3.076, 5.327, -0.315], [-1.538, 2.664, -0.315], [0.0, 5.327, -0.315], [0.0, 0.0, -0.315], [1.538, 2.664, -0.315], [3.076, 5.327, -0.315], [-6.152, 3.552, 0.315], [3.076, 3.552, 0.315], [-3.076, 3.552, 0.315], [-1.538, 6.215, 0.315], [-1.538, 0.888, 0.315], [0.0, 3.552, 0.315], [1.538, 6.215, 0.315], [-6.152, 3.552, 2.203], [3.076, 3.552, 2.203], [-3.076, 3.552, 2.203], [-1.538, 6.215, 2.203], [-1.538, 0.888, 2.203], [0.0, 3.552, 2.203], [1.538, 6.215, 2.203], [0.0, 1.776, 2.826], [1.538, 4.44, 2.826], [-4.614, 4.44, 2.826], [4.614, 4.44, 2.826], [-3.076, 1.776, 2.826], [-1.538, 4.44, 2.826], [0.0, 7.103, 2.826], [-0.001, 1.774, 4.719], [1.537, 4.436, 4.708], [-4.616, 4.437, 4.716], [4.612, 4.44, 4.716], [-3.075, 1.775, 4.708], [-1.538, 4.439, 4.716], [-0.002, 7.102, 4.708], [-6.155, 3.547, 5.365], [3.073, 3.55, 5.357], [-3.076, 3.548, 5.356], [-1.538, 6.216, 5.358], [-1.54, 0.89, 5.367], [0.002, 3.55, 5.364], [1.537, 6.214, 5.326], [1.536, 6.213, 7.19], [-3.081, 3.547, 7.234], [-1.533, 6.21, 7.238], [3.075, 3.555, 7.235], [-1.549, 0.891, 7.249], [-6.151, 3.537, 7.247], [0.009, 3.559, 7.247], [3.061, 5.328, 7.858], [-4.61, 2.648, 7.856], [-3.076, 5.325, 7.857], [0.01, 5.336, 7.863], [6.139, 5.322, 7.885], [-1.535, 2.676, 7.882], [1.546, 2.652, 7.88], [-3.07, 5.319, 9.717], [2.807, 5.448, 9.729], [-4.593, 2.37, 9.728], [0.251, 5.499, 9.736], [6.006, 5.306, 9.748], [-1.488, 2.804, 9.744], [1.622, 2.544, 9.74], [4.383, 4.442, 11.151], [-4.514, 4.24, 11.152], [-1.406, 4.635, 11.161], [-0.007, 1.781, 11.182], [-2.864, 1.832, 11.289], [-0.16, 7.269, 11.308], [1.489, 4.21, 11.3], [-2.017, 2.141, 13.07], [1.167, 3.473, 13.098], [-6.965, 2.685, 13.024], [-4.278, 4.061, 13.074], [-1.32, 5.06, 13.073], [3.984, 4.368, 13.053], [1.429, 6.312, 13.218], [-0.676, 3.394, 13.645], [-1.084, 0.53, 13.558], [-6.058, 4.368, 13.586], [-3.08, 5.372, 13.534], [2.32, 4.841, 13.826], [-0.314, 6.402, 13.889], [-3.763, 2.433, 13.778], [-5.33, 2.69, 15.408], [3.576, 5.811, 14.978], [-2.555, 3.714, 15.334], [-1.756, 6.811, 15.394], [0.002, 1.796, 14.494], [0.3, 5.107, 15.304], [2.804, 3.154, 15.345], [-1.95, 1.999, 15.943], [-7.075, 3.021, 15.912], [1.173, 3.482, 16.075], [1.356, 6.399, 16.185], [-4.245, 4.126, 15.984], [4.151, 4.303, 15.92], [-1.401, 4.93, 16.097], [-3.275, 2.142, 17.288], [-1.292, 0.883, 17.295], [-0.433, 3.692, 17.256], [-0.152, 6.556, 17.792], [-5.948, 4.436, 17.638], [1.777, 4.883, 17.25], [-3.296, 5.424, 17.077], [-0.066, 1.988, 18.178], [-5.496, 2.803, 18.331], [2.972, 3.003, 18.309], [3.282, 5.914, 18.215], [-2.571, 3.556, 18.349], [-1.947, 6.869, 18.259], [0.36, 4.931, 18.458], [-1.989, 2.427, 19.648], [-7.205, 3.01, 18.878], [0.958, 3.471, 20.018], [1.331, 6.102, 20.098], [-3.714, 3.966, 19.66], [4.003, 4.396, 18.914], [-1.232, 5.171, 20.149]]}, "structure_relaxed_in_r2scan": {"lattice_angstrom": [[6.152, 5.327, 0.0], [-7.689, 2.664, 0.0], [1.794, 0.485, 35.856]], "species": ["Pd", "Pd", "Pd", "Pd", "Pd", "Pd", "Pd", "H", "H", "H", "H", "Si", "Pd", "Pd", "H", "Pd", "Pd", "Pd", "Pd", "Pd", "H", "H", "H", "Si", "Si", "Si", "Si", "Si", "Si", "Si", "C", "C", "C", "C", "C", "C", "C", "Si", "Si", "Si", "Si", "Si", "Si", "Si", "C", "C", "C", "C", "C", "C", "C", "Si", "Si", "Si", "Si", "Si", "Si", "Si", "C", "C", "C", "C", "C", "C", "C", "Si", "Si", "Si", "Si", "Si", "Si", "Si", "C", "C", "C", "C", "C", "C", "C", "Si", "Si", "Si", "Si", "Si", "Si", "Si", "C", "C", "C", "C", "C", "C", "C", "Si", "Si", "Si", "Si", "Si", "Si", "Si", "C", "C", "C", "C", "C", "C", "C", "Si", "Si", "Si", "Si", "Si", "Si", "Si", "C", "C", "C", "C", "C", "C", "C", "Si", "Si", "Si", "Si", "Si", "Si", "Si", "C", "C", "C", "C", "C", "C", "C", "Si", "Si", "Si", "Si", "Si", "Si", "Si", "Pd", "Pd", "Pd", "Pd", "Pd", "Pd", "Pd", "H", "H", "H", "H", "H", "H", "H", "Pd", "Pd", "Pd", "Pd", "Pd", "Pd", "Pd", "H", "H", "H", "H", "H", "H", "H", "Pd", "Pd", "Pd", "Pd", "Pd", "Pd", "Pd", "H", "H", "H", "H", "H", "H", "H", "Pd", "Pd", "Pd", "Pd", "Pd", "Pd", "Pd", "H", "H", "H", "H", "H", "H", "H"], "cartesian_positions_angstrom": [[3.289, 5.414, -15.378], [-2.085, 6.148, -15.207], [2.959, 2.263, -15.28], [-5.471, 1.768, -15.293], [0.447, 4.156, -15.179], [-0.098, 1.33, -15.17], [-2.581, 2.924, -15.192], [1.278, 2.554, -14.702], [-1.053, 7.629, -14.769], [1.575, 5.524, -14.783], [3.819, 3.778, -14.706], [-1.835, 1.316, -13.416], [-1.646, 7.72, -12.804], [-3.222, 5.322, -12.729], [-1.481, 5.634, -12.652], [-4.186, 2.601, -12.706], [1.351, 2.394, -12.718], [0.267, 5.677, -12.692], [2.908, 4.943, -12.682], [-1.261, 3.393, -12.654], [-5.916, 2.243, -12.565], [-4.657, 4.325, -12.459], [1.194, 4.078, -12.416], [-0.025, 0.008, -10.459], [1.522, 2.667, -10.401], [-3.089, 5.344, -10.406], [-1.536, 2.719, -10.417], [0.002, 5.366, -10.38], [-4.588, 2.664, -10.381], [3.064, 5.333, -10.407], [-6.154, 3.543, -9.794], [-1.549, 0.927, -9.808], [-1.552, 6.232, -9.763], [3.063, 3.557, -9.75], [0.007, 3.586, -9.751], [1.543, 6.232, -9.73], [-3.077, 3.574, -9.745], [-6.155, 3.556, -7.89], [-1.544, 0.911, -7.899], [-1.546, 6.231, -7.878], [3.07, 3.561, -7.868], [-0.002, 3.573, -7.865], [1.537, 6.228, -7.852], [-3.078, 3.566, -7.859], [4.608, 4.46, -7.255], [-0.002, 1.788, -7.26], [-0.006, 7.114, -7.243], [-4.622, 4.447, -7.244], [-3.075, 1.79, -7.24], [-1.542, 4.456, -7.239], [1.537, 4.451, -7.234], [-0.002, 1.781, -5.36], [1.537, 4.445, -5.348], [-4.618, 4.444, -5.353], [4.611, 4.45, -5.359], [-3.075, 1.783, -5.351], [-1.541, 4.448, -5.35], [-0.003, 7.11, -5.352], [-6.155, 3.557, -4.718], [3.076, 3.557, -4.718], [-3.078, 3.557, -4.716], [-1.541, 6.223, -4.718], [-1.539, 0.894, -4.718], [-0.002, 3.556, -4.718], [1.537, 6.221, -4.716], [-6.152, 3.552, -2.832], [3.076, 3.552, -2.832], [-3.076, 3.552, -2.832], [-1.538, 6.215, -2.832], [-1.538, 0.888, -2.832], [0.0, 3.552, -2.832], [1.538, 6.215, -2.832], [-4.614, 2.664, -2.209], [-3.076, 5.327, -2.209], [-1.538, 2.664, -2.209], [0.0, 5.327, -2.209], [0.0, 0.0, -2.209], [1.538, 2.664, -2.209], [3.076, 5.327, -2.209], [-4.614, 2.664, -0.315], [-3.076, 5.327, -0.315], [-1.538, 2.664, -0.315], [0.0, 5.327, -0.315], [0.0, 0.0, -0.315], [1.538, 2.664, -0.315], [3.076, 5.327, -0.315], [-6.152, 3.552, 0.315], [3.076, 3.552, 0.315], [-3.076, 3.552, 0.315], [-1.538, 6.215, 0.315], [-1.538, 0.888, 0.315], [0.0, 3.552, 0.315], [1.538, 6.215, 0.315], [-6.152, 3.552, 2.203], [3.076, 3.552, 2.203], [-3.076, 3.552, 2.203], [-1.538, 6.215, 2.203], [-1.538, 0.888, 2.203], [0.0, 3.552, 2.203], [1.538, 6.215, 2.203], [0.0, 1.776, 2.826], [1.538, 4.44, 2.826], [-4.614, 4.44, 2.826], [4.614, 4.44, 2.826], [-3.076, 1.776, 2.826], [-1.538, 4.44, 2.826], [0.0, 7.103, 2.826], [0.0, 1.778, 4.723], [1.538, 4.44, 4.711], [-4.616, 4.44, 4.721], [4.613, 4.443, 4.72], [-3.073, 1.779, 4.712], [-1.536, 4.442, 4.72], [-0.001, 7.106, 4.712], [-6.155, 3.55, 5.365], [3.073, 3.554, 5.354], [-3.075, 3.552, 5.355], [-1.536, 6.22, 5.353], [-1.539, 0.892, 5.364], [0.004, 3.554, 5.362], [1.539, 6.218, 5.324], [1.535, 6.217, 7.192], [-3.082, 3.552, 7.239], [-1.535, 6.214, 7.235], [3.075, 3.56, 7.238], [-1.549, 0.892, 7.255], [-6.154, 3.543, 7.256], [0.006, 3.562, 7.249], [3.056, 5.335, 7.853], [-4.612, 2.648, 7.854], [-3.076, 5.331, 7.85], [0.011, 5.342, 7.853], [6.139, 5.32, 7.89], [-1.536, 2.677, 7.88], [1.545, 2.661, 7.882], [-3.052, 5.35, 9.71], [2.811, 5.455, 9.726], [-4.589, 2.384, 9.725], [0.226, 5.497, 9.728], [6.026, 5.262, 9.766], [-1.481, 2.775, 9.748], [1.614, 2.597, 9.751], [4.372, 4.451, 11.17], [-4.513, 4.274, 11.142], [-1.429, 4.61, 11.159], [0.012, 1.758, 11.18], [-2.892, 1.831, 11.284], [-0.103, 7.235, 11.327], [1.478, 4.272, 11.316], [-2.032, 2.094, 13.097], [1.114, 3.442, 13.133], [-6.955, 2.69, 13.048], [-4.323, 4.046, 13.066], [-1.337, 5.024, 13.08], [4.024, 4.318, 13.054], [1.428, 6.254, 13.263], [-0.693, 3.372, 13.646], [-1.079, 0.501, 13.578], [-6.059, 4.37, 13.602], [-3.088, 5.312, 13.563], [2.343, 4.766, 13.852], [-0.363, 6.407, 13.911], [-3.801, 2.393, 13.75], [-5.392, 2.709, 15.401], [3.666, 5.732, 15.011], [-2.632, 3.836, 15.186], [-1.767, 6.923, 15.397], [-0.02, 1.831, 14.422], [0.182, 5.21, 15.304], [2.769, 3.333, 15.253], [-2.019, 1.987, 15.913], [-7.084, 3.069, 15.945], [1.23, 3.479, 16.142], [1.308, 6.428, 16.209], [-4.24, 4.08, 15.984], [4.197, 4.274, 15.946], [-1.39, 4.855, 16.116], [-3.409, 1.998, 17.099], [-1.27, 0.988, 17.201], [-0.395, 3.672, 17.218], [0.069, 6.559, 17.686], [-6.035, 4.546, 17.438], [1.834, 4.897, 17.328], [-3.277, 5.058, 17.271], [-0.099, 2.011, 18.18], [-5.525, 2.883, 18.323], [3.014, 2.996, 18.309], [3.31, 5.866, 18.181], [-2.595, 3.569, 18.337], [-1.897, 6.843, 18.248], [0.383, 4.943, 18.468], [-1.993, 2.428, 19.7], [-7.248, 3.022, 18.881], [0.978, 3.421, 20.091], [1.32, 6.017, 20.062], [-3.699, 3.956, 19.694], [4.097, 4.348, 18.837], [-1.188, 5.157, 20.08]]}}, {"contact_face": "(111)", "contact_strains_percent": [6.1, 6.1], "area_angstrom2": 24.6, "formula": "C24H18Pd18Si27", "electron_barrier_eV": 1.1, "hole_barrier_eV": 2.03, "interface_energy_J_per_m2": 0.03, "rough_electron_barrier_at_the_opposite_face_eV": 1.45, "k_mesh": [6, 6, 1], "largest_force_eV_per_angstrom": 0.1, "relaxation_settled": true, "thickest_mixed_layer_angstrom": 0.0, "contact_atoms": 36, "contact_atoms_over_3.6_angstrom_from_the_semiconductors": 26, "structure_from_the_learned_potential": {"lattice_angstrom": [[4.614, 2.664, 0.0], [-4.614, 2.664, 0.0], [1.501, -0.966, 35.746]], "species": ["H", "H", "H", "Pd", "Pd", "Pd", "H", "H", "H", "Si", "Si", "Si", "C", "C", "C", "Si", "Si", "Si", "C", "C", "C", "Si", "Si", "Si", "C", "C", "C", "Si", "Si", "Si", "C", "C", "C", "Si", "Si", "Si", "C", "C", "C", "Si", "Si", "Si", "C", "C", "C", "Si", "Si", "Si", "C", "C", "C", "Si", "Si", "Si", "C", "C", "C", "Si", "Si", "Si", "Pd", "Pd", "Pd", "H", "H", "H", "Pd", "Pd", "Pd", "H", "H", "H", "Pd", "Pd", "Pd", "H", "H", "H", "Pd", "Pd", "Pd", "H", "H", "H", "Pd", "Pd", "Pd"], "cartesian_positions_angstrom": [[-0.014, 1.824, -14.684], [-1.537, 4.424, -14.667], [-3.03, 1.808, -14.693], [1.544, 2.668, -12.745], [0.004, 5.332, -12.742], [-1.533, 2.666, -12.752], [0.007, 1.774, -12.344], [1.549, 4.438, -12.345], [-1.529, 4.443, -12.343], [-4.612, 2.667, -10.387], [-1.536, 2.666, -10.391], [1.541, 2.667, -10.388], [-3.074, 3.554, -9.768], [-1.536, 0.89, -9.766], [0.001, 3.554, -9.768], [-3.075, 3.554, -7.87], [0.001, 3.554, -7.871], [-1.537, 0.89, -7.87], [-3.076, 1.778, -7.253], [-1.538, 4.442, -7.253], [0.0, 1.778, -7.253], [0.0, 1.778, -5.353], [1.538, 4.441, -5.353], [-1.538, 4.441, -5.353], [1.538, 0.889, -4.723], [-1.538, 0.889, -4.723], [0.0, 3.553, -4.723], [1.538, 0.888, -2.832], [-1.538, 0.888, -2.832], [0.0, 3.552, -2.832], [-1.538, 2.664, -2.209], [0.0, 0.0, -2.209], [1.538, 2.664, -2.209], [-1.538, 2.664, -0.315], [0.0, 0.0, -0.315], [1.538, 2.664, -0.315], [1.538, 0.888, 0.315], [-1.538, 0.888, 0.315], [0.0, 3.552, 0.315], [1.538, 0.888, 2.203], [-1.538, 0.888, 2.203], [0.0, 3.552, 2.203], [0.0, 1.776, 2.826], [1.538, 4.44, 2.826], [-1.538, 4.44, 2.826], [0.0, 1.775, 4.718], [1.538, 4.439, 4.714], [-1.538, 4.439, 4.714], [1.541, 0.886, 5.356], [-1.54, 0.886, 5.355], [0.0, 3.553, 5.357], [-1.542, 0.884, 7.237], [-3.072, 3.547, 7.238], [-0.0, 3.553, 7.239], [1.537, 2.66, 7.869], [-0.001, -0.0, 7.868], [-1.536, 2.66, 7.87], [1.264, 2.498, 9.731], [0.002, 0.323, 9.726], [-1.258, 2.495, 9.731], [0.001, 3.846, 11.217], [2.825, 3.394, 11.235], [-2.82, 3.394, 11.23], [1.557, 4.424, 12.78], [-1.567, 4.452, 12.802], [-0.009, 1.711, 12.837], [1.46, 2.64, 13.524], [-1.466, 2.645, 13.525], [0.021, 0.032, 13.546], [-0.025, 3.073, 14.631], [-3.434, 3.337, 14.975], [3.163, 3.471, 15.224], [-0.01, 1.75, 15.871], [1.567, 4.45, 15.873], [-1.585, 4.463, 15.873], [-0.021, 4.573, 16.745], [1.783, 2.325, 17.121], [-1.88, 2.37, 17.183], [-0.029, 3.51, 18.226], [-3.047, 3.544, 18.229], [3.008, 3.535, 18.229], [-0.04, 1.636, 18.722], [1.298, 4.459, 19.141], [-1.459, 4.419, 19.018], [-0.012, 5.256, 20.509], [1.52, 2.617, 20.598], [-1.568, 2.61, 20.598]]}, "structure_relaxed_in_r2scan": {"lattice_angstrom": [[4.614, 2.664, 0.0], [-4.614, 2.664, 0.0], [1.462, -0.921, 35.736]], "species": ["H", "H", "H", "Pd", "Pd", "Pd", "H", "H", "H", "Si", "Si", "Si", "C", "C", "C", "Si", "Si", "Si", "C", "C", "C", "Si", "Si", "Si", "C", "C", "C", "Si", "Si", "Si", "C", "C", "C", "Si", "Si", "Si", "C", "C", "C", "Si", "Si", "Si", "C", "C", "C", "Si", "Si", "Si", "C", "C", "C", "Si", "Si", "Si", "C", "C", "C", "Si", "Si", "Si", "Pd", "Pd", "Pd", "H", "H", "H", "Pd", "Pd", "Pd", "H", "H", "H", "Pd", "Pd", "Pd", "H", "H", "H", "Pd", "Pd", "Pd", "H", "H", "H", "Pd", "Pd", "Pd"], "cartesian_positions_angstrom": [[-0.04, 1.901, -14.739], [-1.602, 4.291, -14.693], [-2.945, 1.797, -14.741], [1.534, 2.676, -12.742], [-0.005, 5.341, -12.721], [-1.54, 2.675, -12.756], [-0.011, 1.798, -12.303], [1.544, 4.454, -12.306], [-1.545, 4.448, -12.299], [-4.615, 2.665, -10.39], [-1.539, 2.665, -10.406], [1.538, 2.665, -10.399], [-3.076, 3.553, -9.764], [-1.539, 0.89, -9.763], [-0.001, 3.551, -9.764], [-3.076, 3.553, -7.871], [-0.001, 3.552, -7.871], [-1.54, 0.89, -7.87], [-3.078, 1.777, -7.246], [-1.539, 4.441, -7.246], [-0.001, 1.776, -7.246], [-0.001, 1.777, -5.352], [1.537, 4.441, -5.351], [-1.539, 4.441, -5.351], [1.537, 0.889, -4.72], [-1.539, 0.889, -4.72], [-0.001, 3.553, -4.72], [1.538, 0.888, -2.832], [-1.538, 0.888, -2.832], [0.0, 3.552, -2.832], [-1.538, 2.664, -2.209], [0.0, 0.0, -2.209], [1.538, 2.664, -2.209], [-1.538, 2.664, -0.315], [0.0, 0.0, -0.315], [1.538, 2.664, -0.315], [1.538, 0.888, 0.315], [-1.538, 0.888, 0.315], [0.0, 3.552, 0.315], [1.538, 0.888, 2.203], [-1.538, 0.888, 2.203], [0.0, 3.552, 2.203], [0.0, 1.776, 2.826], [1.538, 4.44, 2.826], [-1.538, 4.44, 2.826], [0.001, 1.775, 4.721], [1.539, 4.437, 4.718], [-1.536, 4.437, 4.718], [1.541, 0.884, 5.351], [-1.538, 0.884, 5.35], [0.002, 3.552, 5.354], [-1.538, 0.88, 7.237], [-3.071, 3.544, 7.238], [0.002, 3.548, 7.241], [1.539, 2.655, 7.865], [0.002, -0.002, 7.862], [-1.534, 2.654, 7.864], [1.263, 2.489, 9.727], [0.005, 0.328, 9.719], [-1.256, 2.49, 9.726], [0.004, 3.86, 11.192], [2.817, 3.384, 11.229], [-2.805, 3.383, 11.224], [1.611, 4.428, 12.851], [-1.605, 4.461, 12.876], [-0.012, 1.64, 12.857], [1.462, 2.612, 13.526], [-1.447, 2.609, 13.533], [0.037, -0.016, 13.552], [-0.013, 3.112, 14.592], [-3.495, 3.323, 14.96], [3.203, 3.539, 15.238], [0.034, 1.742, 15.893], [1.586, 4.449, 15.873], [-1.556, 4.499, 15.836], [-0.007, 4.546, 16.729], [1.708, 2.288, 16.974], [-2.016, 2.366, 17.241], [-0.066, 3.524, 18.201], [-3.028, 3.632, 18.191], [3.068, 3.526, 18.189], [-0.036, 1.675, 18.567], [1.379, 4.389, 19.729], [-1.409, 4.436, 18.974], [-0.028, 5.286, 20.511], [1.47, 2.718, 20.552], [-1.66, 2.637, 20.549]]}}, {"contact_face": "(311)", "contact_strains_percent": [-0.9, -5.1], "area_angstrom2": 65.5, "formula": "C64H46Pd50Si73", "electron_barrier_eV": 0.6, "hole_barrier_eV": 2.54, "interface_energy_J_per_m2": 0.76, "rough_electron_barrier_at_the_opposite_face_eV": 1.6, "k_mesh": [4, 4, 1], "largest_force_eV_per_angstrom": 0.057, "relaxation_settled": true, "thickest_mixed_layer_angstrom": 0.5, "contact_atoms": 96, "contact_atoms_over_3.6_angstrom_from_the_semiconductors": 71, "structure_from_the_learned_potential": {"lattice_angstrom": [[-3.076, 5.327, 0.0], [-7.689, -7.991, 0.0], [-2.32, -5.206, 36.626]], "species": ["H", "H", "H", "H", "Pd", "Pd", "Pd", "Pd", "Pd", "H", "H", "H", "H", "H", "Pd", "Pd", "H", "Si", "Pd", "Pd", "Pd", "Pd", "H", "H", "Pd", "Pd", "Pd", "H", "Pd", "Si", "Si", "Si", "Si", "Si", "Si", "Si", "Si", "C", "C", "C", "C", "C", "C", "C", "C", "Si", "Si", "Si", "Si", "Si", "Si", "Si", "Si", "C", "C", "C", "C", "C", "C", "C", "C", "Si", "Si", "Si", "Si", "Si", "Si", "Si", "Si", "C", "C", "C", "C", "C", "C", "C", "C", "Si", "Si", "Si", "Si", "Si", "Si", "Si", "Si", "C", "C", "C", "C", "C", "C", "C", "C", "Si", "Si", "Si", "Si", "Si", "Si", "Si", "Si", "C", "C", "C", "C", "C", "C", "C", "C", "Si", "Si", "Si", "Si", "Si", "Si", "Si", "Si", "C", "C", "C", "C", "C", "C", "C", "C", "Si", "Si", "Si", "Si", "Si", "Si", "Si", "Si", "C", "C", "C", "C", "C", "C", "C", "C", "Si", "Si", "Si", "Si", "Si", "Si", "Si", "Si", "C", "C", "C", "C", "C", "C", "C", "C", "Si", "Si", "Si", "Si", "Si", "Si", "Si", "Si", "Pd", "Pd", "Pd", "Pd", "Pd", "Pd", "Pd", "Pd", "H", "H", "H", "H", "H", "H", "H", "Pd", "Pd", "Pd", "Pd", "Pd", "Pd", "Pd", "H", "H", "H", "H", "H", "H", "H", "H", "H", "H", "H", "Pd", "Pd", "Pd", "Pd", "Pd", "H", "H", "H", "H", "H", "Pd", "Pd", "Pd", "Pd", "Pd", "H", "H", "H", "H", "H", "Pd", "Pd", "Pd", "Pd", "Pd", "H", "H", "H", "H", "H", "Pd", "Pd", "Pd", "Pd", "Pd"], "cartesian_positions_angstrom": [[-2.169, 2.12, -15.962], [-9.274, -3.392, -15.687], [-3.075, -0.542, -16.0], [-4.384, -3.201, -15.837], [-5.884, -4.061, -15.329], [-3.692, 1.155, -15.274], [-4.657, -1.4, -15.31], [-6.744, -6.916, -15.265], [-3.104, 3.802, -15.167], [-7.264, -5.161, -15.003], [-4.7, 2.75, -15.115], [-0.642, 0.158, -15.065], [-5.514, 0.111, -14.85], [-8.223, -2.139, -14.73], [-7.255, -0.778, -14.482], [-6.306, 1.775, -14.424], [-2.753, 1.854, -13.928], [-3.506, -1.667, -13.102], [-9.085, -5.228, -12.778], [-6.291, -5.456, -12.779], [-4.355, 2.782, -12.745], [-7.77, -7.798, -12.721], [-6.897, -1.166, -12.726], [-2.774, 3.851, -12.631], [-2.762, 0.432, -12.64], [-5.398, -2.89, -12.66], [-8.126, -2.574, -12.634], [-7.444, -4.185, -12.622], [-5.429, -0.085, -12.625], [-4.612, 2.673, -10.422], [-6.155, -5.341, -10.441], [-7.694, -7.966, -10.404], [-4.654, -2.684, -10.43], [-9.218, -5.33, -10.409], [-3.065, 0.02, -10.378], [-6.096, -0.006, -10.382], [-7.716, -2.667, -10.358], [-3.1, -1.781, -9.814], [-4.594, -4.462, -9.814], [-3.069, 3.565, -9.786], [-7.681, -4.446, -9.76], [-6.164, -1.781, -9.752], [-1.533, 0.901, -9.738], [-4.596, 0.91, -9.736], [-9.239, -1.766, -9.739], [-3.084, -1.776, -7.895], [-3.072, 3.556, -7.882], [-4.61, -4.445, -7.892], [-7.688, -4.443, -7.868], [-1.536, 0.894, -7.854], [-9.23, -1.771, -7.856], [-6.152, -1.776, -7.862], [-4.608, 0.898, -7.854], [-1.542, -0.891, -7.264], [-6.157, 1.78, -7.261], [-4.613, -0.885, -7.255], [-6.146, -3.556, -7.259], [-9.226, -3.55, -7.25], [-7.689, -0.885, -7.249], [-3.072, 1.786, -7.243], [-7.69, -6.212, -7.237], [-7.689, -6.212, -5.346], [-6.149, -3.552, -5.356], [-4.61, -0.887, -5.355], [-9.228, -3.549, -5.353], [-7.688, -0.883, -5.352], [-6.154, 1.779, -5.357], [-1.54, -0.889, -5.358], [-3.074, 1.781, -5.349], [-9.225, -1.773, -4.72], [-4.613, -4.437, -4.721], [-3.076, -1.776, -4.722], [-7.689, -4.436, -4.72], [-6.15, -1.774, -4.725], [-4.615, 0.89, -4.725], [-3.076, 3.555, -4.721], [-1.538, 0.887, -4.721], [-9.227, -1.776, -2.832], [-4.614, -4.44, -2.832], [-3.076, -1.776, -2.832], [-7.69, -4.44, -2.832], [-6.152, -1.776, -2.832], [-4.614, 0.888, -2.832], [-3.076, 3.552, -2.832], [-1.538, 0.888, -2.832], [-7.69, -2.664, -2.209], [-6.152, 0.0, -2.209], [-4.614, 2.664, -2.209], [-6.152, -5.327, -2.209], [-4.614, -2.664, -2.209], [-3.076, 0.0, -2.209], [-1.538, 2.664, -2.209], [0.0, 0.0, -2.209], [-7.69, -2.664, -0.315], [-6.152, 0.0, -0.315], [-4.614, 2.664, -0.315], [-6.152, -5.327, -0.315], [-4.614, -2.664, -0.315], [-3.076, 0.0, -0.315], [-1.538, 2.664, -0.315], [0.0, 0.0, -0.315], [-9.227, -1.776, 0.315], [-4.614, -4.44, 0.315], [-3.076, -1.776, 0.315], [-7.69, -4.44, 0.315], [-6.152, -1.776, 0.315], [-4.614, 0.888, 0.315], [-3.076, 3.552, 0.315], [-1.538, 0.888, 0.315], [-9.227, -1.776, 2.203], [-4.614, -4.44, 2.203], [-3.076, -1.776, 2.203], [-7.69, -4.44, 2.203], [-6.152, -1.776, 2.203], [-4.614, 0.888, 2.203], [-3.076, 3.552, 2.203], [-1.538, 0.888, 2.203], [-7.69, -6.215, 2.826], [-6.152, -3.552, 2.826], [-4.614, -0.888, 2.826], [-9.227, -3.552, 2.826], [-7.69, -0.888, 2.826], [-6.152, 1.776, 2.826], [-1.538, -0.888, 2.826], [-3.076, 1.776, 2.826], [-7.689, -6.218, 4.713], [-6.153, -3.552, 4.712], [-4.615, -0.889, 4.712], [-9.227, -3.554, 4.714], [-7.691, -0.888, 4.712], [-6.153, 1.775, 4.712], [-1.538, -0.889, 4.713], [-3.075, 1.774, 4.714], [-9.228, -1.778, 5.358], [-4.616, -4.44, 5.356], [-3.078, -1.777, 5.356], [-7.689, -4.443, 5.36], [-6.154, -1.777, 5.356], [-4.614, 0.887, 5.355], [-3.077, 3.55, 5.359], [-1.537, 0.886, 5.36], [-4.612, 0.888, 7.23], [-6.152, -1.777, 7.232], [-7.686, -4.445, 7.237], [-4.616, -4.437, 7.231], [-3.08, -1.777, 7.231], [-9.227, -1.78, 7.235], [-1.535, 0.883, 7.238], [-3.078, 3.55, 7.236], [-6.152, 0.001, 7.858], [-7.687, -2.667, 7.867], [-3.076, -0.002, 7.87], [-9.227, -5.329, 7.867], [-4.619, 2.662, 7.868], [-4.617, -2.663, 7.872], [-6.146, -5.332, 7.873], [-10.761, -2.668, 7.88], [-6.156, 0.032, 9.719], [-9.24, -5.327, 9.73], [-7.697, -2.663, 9.733], [-3.063, -0.017, 9.739], [-4.655, 2.666, 9.736], [-6.102, -5.356, 9.746], [-4.625, -2.654, 9.746], [-10.733, -2.67, 9.756], [-1.524, -0.893, 11.219], [-3.098, 1.783, 11.198], [-7.691, -6.196, 11.202], [-7.622, -0.91, 11.236], [-6.182, 1.775, 11.255], [-9.193, -3.577, 11.25], [-6.168, -3.568, 11.223], [-4.634, -0.851, 11.219], [-6.239, 1.787, 13.071], [-3.27, 1.804, 13.067], [-7.385, -0.996, 13.114], [-6.249, -3.632, 13.082], [-9.178, -3.628, 13.149], [-4.669, -0.605, 13.068], [-7.688, -5.955, 13.101], [-7.681, -7.968, 13.498], [-6.056, -5.372, 13.463], [-4.77, 2.792, 13.597], [-3.048, 0.024, 13.478], [-1.584, 2.584, 13.704], [-6.161, 0.148, 13.795], [-7.538, -2.687, 13.871], [-3.105, -1.636, 14.206], [-1.492, 0.794, 14.024], [-3.65, 3.928, 14.414], [-9.188, -1.688, 14.224], [-4.963, 1.198, 14.643], [-5.904, -2.478, 14.805], [-1.917, 2.37, 15.624], [-8.994, -3.194, 15.83], [-3.086, -0.368, 15.824], [-7.996, -0.383, 15.667], [-3.977, -3.17, 15.802], [-3.896, 1.258, 15.989], [-2.888, 3.891, 16.018], [-4.499, -1.476, 15.445], [-6.407, -6.755, 15.943], [-5.555, -4.0, 15.782], [-7.316, -5.19, 16.603], [-6.337, -2.539, 16.991], [-0.705, 0.129, 16.598], [-5.419, 0.336, 16.661], [-4.542, 2.906, 16.68], [-1.179, 1.857, 17.132], [-7.93, -3.47, 17.211], [-2.199, -0.761, 17.277], [-6.837, -0.745, 16.953], [-3.123, -3.369, 17.334], [-4.678, -4.397, 18.153], [-3.806, -1.723, 18.06], [-8.784, -1.851, 18.22], [-2.965, 0.863, 18.255], [-2.074, 3.475, 18.338], [-6.192, -5.395, 18.46], [-5.455, -2.699, 18.576], [-7.262, -8.04, 18.646], [-4.552, -0.097, 18.612], [-3.676, 2.614, 18.691], [-5.169, 1.58, 19.253], [-1.218, -1.088, 19.574], [-6.171, -1.061, 19.122], [-8.236, -6.512, 19.235], [-7.146, -3.797, 19.023], [-6.873, 0.598, 19.937], [-3.011, -2.045, 20.181], [-7.78, -2.035, 19.852], [-2.022, 0.583, 19.812], [-8.64, -4.787, 19.734]]}, "structure_relaxed_in_r2scan": {"lattice_angstrom": [[-3.076, 5.327, 0.0], [-7.689, -7.991, 0.0], [-2.58, -5.266, 36.682]], "species": ["H", "H", "H", "H", "Pd", "Pd", "Pd", "Pd", "Pd", "H", "H", "H", "H", "H", "Pd", "Pd", "H", "Si", "Pd", "Pd", "Pd", "Pd", "H", "H", "Pd", "Pd", "Pd", "H", "Pd", "Si", "Si", "Si", "Si", "Si", "Si", "Si", "Si", "C", "C", "C", "C", "C", "C", "C", "C", "Si", "Si", "Si", "Si", "Si", "Si", "Si", "Si", "C", "C", "C", "C", "C", "C", "C", "C", "Si", "Si", "Si", "Si", "Si", "Si", "Si", "Si", "C", "C", "C", "C", "C", "C", "C", "C", "Si", "Si", "Si", "Si", "Si", "Si", "Si", "Si", "C", "C", "C", "C", "C", "C", "C", "C", "Si", "Si", "Si", "Si", "Si", "Si", "Si", "Si", "C", "C", "C", "C", "C", "C", "C", "C", "Si", "Si", "Si", "Si", "Si", "Si", "Si", "Si", "C", "C", "C", "C", "C", "C", "C", "C", "Si", "Si", "Si", "Si", "Si", "Si", "Si", "Si", "C", "C", "C", "C", "C", "C", "C", "C", "Si", "Si", "Si", "Si", "Si", "Si", "Si", "Si", "C", "C", "C", "C", "C", "C", "C", "C", "Si", "Si", "Si", "Si", "Si", "Si", "Si", "Si", "Pd", "Pd", "Pd", "Pd", "Pd", "Pd", "Pd", "Pd", "H", "H", "H", "H", "H", "H", "H", "Pd", "Pd", "Pd", "Pd", "Pd", "Pd", "Pd", "H", "H", "H", "H", "H", "H", "H", "H", "H", "H", "H", "Pd", "Pd", "Pd", "Pd", "Pd", "H", "H", "H", "H", "H", "Pd", "Pd", "Pd", "Pd", "Pd", "H", "H", "H", "H", "H", "Pd", "Pd", "Pd", "Pd", "Pd", "H", "H", "H", "H", "H", "Pd", "Pd", "Pd", "Pd", "Pd"], "cartesian_positions_angstrom": [[-2.171, 2.183, -16.079], [-9.177, -3.452, -15.558], [-2.834, -0.421, -16.237], [-4.197, -3.129, -15.941], [-5.715, -4.126, -15.399], [-3.524, 1.154, -15.317], [-4.58, -1.409, -15.189], [-6.575, -6.956, -15.325], [-2.998, 3.802, -15.151], [-7.098, -5.19, -15.054], [-4.549, 2.731, -15.046], [-0.439, 0.198, -14.989], [-5.348, 0.175, -15.09], [-7.879, -2.065, -15.25], [-7.143, -0.81, -14.41], [-6.228, 1.748, -14.41], [-2.623, 1.817, -13.888], [-3.4, -1.716, -13.021], [-9.004, -5.23, -12.777], [-6.221, -5.456, -12.78], [-4.274, 2.766, -12.751], [-7.713, -7.817, -12.733], [-7.02, -0.38, -12.668], [-2.696, 3.831, -12.614], [-2.682, 0.407, -12.664], [-5.372, -2.832, -12.679], [-8.091, -2.609, -12.663], [-7.292, -4.121, -12.573], [-5.331, -0.049, -12.552], [-4.633, 2.664, -10.437], [-6.184, -5.356, -10.447], [-7.72, -7.973, -10.42], [-4.674, -2.669, -10.436], [-9.248, -5.348, -10.425], [-3.106, 0.004, -10.402], [-6.131, -0.016, -10.366], [-7.748, -2.672, -10.386], [-3.117, -1.788, -9.795], [-4.626, -4.461, -9.822], [-3.089, 3.556, -9.783], [-7.71, -4.454, -9.769], [-6.201, -1.788, -9.751], [-1.566, 0.883, -9.739], [-4.627, 0.899, -9.726], [-9.266, -1.777, -9.733], [-3.1, -1.784, -7.897], [-3.09, 3.549, -7.888], [-4.628, -4.45, -7.896], [-7.709, -4.451, -7.879], [-1.558, 0.884, -7.861], [-9.253, -1.778, -7.859], [-6.179, -1.785, -7.865], [-4.629, 0.889, -7.854], [-1.559, -0.899, -7.254], [-6.177, 1.772, -7.252], [-4.634, -0.896, -7.248], [-6.166, -3.565, -7.254], [-9.243, -3.558, -7.243], [-7.711, -0.89, -7.242], [-3.092, 1.778, -7.236], [-7.711, -6.219, -7.231], [-7.7, -6.217, -5.347], [-6.159, -3.558, -5.357], [-4.622, -0.892, -5.356], [-9.237, -3.555, -5.353], [-7.699, -0.888, -5.352], [-6.165, 1.774, -5.358], [-1.548, -0.894, -5.359], [-3.085, 1.776, -5.35], [-9.234, -1.778, -4.716], [-4.62, -4.44, -4.715], [-3.083, -1.778, -4.718], [-7.696, -4.44, -4.716], [-6.159, -1.779, -4.72], [-4.623, 0.887, -4.719], [-3.083, 3.552, -4.715], [-1.547, 0.884, -4.716], [-9.227, -1.776, -2.832], [-4.614, -4.44, -2.832], [-3.076, -1.776, -2.832], [-7.69, -4.44, -2.832], [-6.152, -1.776, -2.832], [-4.614, 0.888, -2.832], [-3.076, 3.552, -2.832], [-1.538, 0.888, -2.832], [-7.69, -2.664, -2.209], [-6.152, 0.0, -2.209], [-4.614, 2.664, -2.209], [-6.152, -5.327, -2.209], [-4.614, -2.664, -2.209], [-3.076, 0.0, -2.209], [-1.538, 2.664, -2.209], [0.0, 0.0, -2.209], [-7.69, -2.664, -0.315], [-6.152, 0.0, -0.315], [-4.614, 2.664, -0.315], [-6.152, -5.327, -0.315], [-4.614, -2.664, -0.315], [-3.076, 0.0, -0.315], [-1.538, 2.664, -0.315], [0.0, 0.0, -0.315], [-9.227, -1.776, 0.315], [-4.614, -4.44, 0.315], [-3.076, -1.776, 0.315], [-7.69, -4.44, 0.315], [-6.152, -1.776, 0.315], [-4.614, 0.888, 0.315], [-3.076, 3.552, 0.315], [-1.538, 0.888, 0.315], [-9.227, -1.776, 2.203], [-4.614, -4.44, 2.203], [-3.076, -1.776, 2.203], [-7.69, -4.44, 2.203], [-6.152, -1.776, 2.203], [-4.614, 0.888, 2.203], [-3.076, 3.552, 2.203], [-1.538, 0.888, 2.203], [-7.69, -6.215, 2.826], [-6.152, -3.552, 2.826], [-4.614, -0.888, 2.826], [-9.227, -3.552, 2.826], [-7.69, -0.888, 2.826], [-6.152, 1.776, 2.826], [-1.538, -0.888, 2.826], [-3.076, 1.776, 2.826], [-7.684, -6.214, 4.717], [-6.147, -3.549, 4.716], [-4.609, -0.885, 4.718], [-9.221, -3.55, 4.716], [-7.685, -0.886, 4.717], [-6.146, 1.779, 4.718], [-1.533, -0.886, 4.718], [-3.07, 1.778, 4.718], [-9.221, -1.774, 5.351], [-4.608, -4.436, 5.352], [-3.071, -1.772, 5.357], [-7.681, -4.437, 5.352], [-6.145, -1.773, 5.353], [-4.606, 0.892, 5.355], [-3.069, 3.555, 5.351], [-1.531, 0.89, 5.356], [-4.596, 0.9, 7.24], [-6.136, -1.768, 7.236], [-7.669, -4.431, 7.235], [-4.6, -4.43, 7.235], [-3.063, -1.764, 7.242], [-9.212, -1.768, 7.234], [-1.518, 0.896, 7.242], [-3.06, 3.565, 7.235], [-6.134, 0.011, 7.86], [-7.672, -2.654, 7.862], [-3.056, 0.013, 7.873], [-9.206, -5.312, 7.86], [-4.596, 2.679, 7.866], [-4.6, -2.655, 7.874], [-6.132, -5.321, 7.866], [-10.742, -2.654, 7.87], [-6.142, 0.021, 9.728], [-9.184, -5.283, 9.728], [-7.667, -2.649, 9.736], [-3.027, 0.022, 9.752], [-4.579, 2.711, 9.737], [-6.09, -5.337, 9.744], [-4.617, -2.67, 9.754], [-10.699, -2.648, 9.752], [-1.485, -0.858, 11.228], [-3.026, 1.837, 11.202], [-7.654, -6.178, 11.218], [-7.612, -0.891, 11.242], [-6.113, 1.8, 11.217], [-9.152, -3.54, 11.274], [-6.145, -3.556, 11.248], [-4.592, -0.863, 11.205], [-6.112, 1.769, 13.05], [-3.18, 1.926, 13.068], [-7.471, -0.918, 13.1], [-6.236, -3.655, 13.093], [-9.108, -3.62, 13.168], [-4.665, -0.545, 13.068], [-7.667, -6.032, 13.118], [-7.66, -7.975, 13.551], [-6.057, -5.368, 13.522], [-4.733, 2.773, 13.635], [-3.065, 0.108, 13.477], [-1.554, 2.59, 13.704], [-6.11, 0.126, 13.76], [-7.536, -2.665, 13.829], [-3.079, -1.612, 14.025], [-1.49, 0.776, 14.001], [-3.563, 3.892, 14.452], [-9.216, -1.741, 14.272], [-4.97, 1.208, 14.685], [-5.931, -2.441, 14.884], [-2.058, 2.301, 15.69], [-9.038, -3.208, 15.901], [-3.119, -0.347, 15.749], [-8.15, -0.238, 15.525], [-4.065, -3.287, 15.907], [-3.977, 1.239, 16.088], [-2.889, 3.868, 16.083], [-4.291, -1.629, 15.31], [-6.375, -6.776, 15.965], [-5.741, -3.919, 15.926], [-7.042, -5.133, 16.785], [-6.448, -2.549, 17.14], [-0.702, 0.131, 16.602], [-5.397, 0.272, 16.883], [-4.477, 2.912, 16.866], [-1.202, 1.81, 17.158], [-8.056, -3.469, 17.397], [-2.237, -0.783, 17.242], [-6.715, -0.856, 16.455], [-3.252, -3.409, 17.473], [-4.673, -4.416, 18.345], [-3.716, -1.685, 18.01], [-8.836, -1.913, 18.347], [-3.143, 0.845, 18.174], [-2.07, 3.414, 18.281], [-6.205, -5.454, 18.45], [-5.65, -2.712, 18.741], [-7.355, -8.098, 18.745], [-4.628, -0.199, 18.531], [-3.757, 2.553, 18.714], [-5.363, 1.667, 19.241], [-1.199, -1.084, 19.567], [-6.18, -1.036, 19.25], [-8.27, -6.523, 19.095], [-7.183, -3.864, 19.02], [-6.914, 0.534, 19.935], [-3.136, -2.086, 20.239], [-7.978, -2.085, 20.054], [-2.117, 0.517, 19.812], [-8.732, -4.899, 19.792]]}}], "notes_on_the_results": {"notes": ["the search could add or remove atoms at the chemical potentials given, as if from a reservoir, and the interface energy includes what that gained; had the two crystals been their only source, with pure elements left over, the same cells would give 0.67 J/m², or less if those elements reacted in turn"]}, "run_times": ["structure search with the learned potential PET-MAD, 4 runs (87 to 233 atoms): 548 to 1,172 s each on 16 vCPUs (AMD EPYC, Intel Xeon).", "r²SCAN relaxation in our DFT code, 3 runs (87 to 233 atoms): 97 to 694 s each on 16 vCPUs (AMD EPYC, Intel Xeon).", "r²SCAN single point in our DFT code (198 atoms): 495 s on 16 vCPUs (AMD EPYC).", "r²SCAN single point in our DFT code, 2 runs (87 to 233 atoms): 68 to 356 s each on 16 vCPUs (AMD EPYC, Intel Xeon)."]}